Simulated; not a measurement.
{"formula": "CoPt2O6", "space_group": "P-31m", "property": "magnetocrystalline anisotropy and orbital moments", "method": {"name": "r²SCAN with spin–orbit coupling, by second variation with a local stand-in for r²SCAN's exchange–correlation kernel in the spins' response", "program": "dft", "known_error": "On 20 ferromagnetic metals in our tests, given their measured structures and orders, it had the measured easy direction for 15 and the anisotropy constant within a factor of two for 10, but another order can reverse its sign."}, "notes": ["The finest k-mesh has 3,528 points, with 64 empty bands and a smearing of 0.1 eV.", "The remaining notes are on the crystal's structure and ground state.", "r²SCAN+U can choose the wrong magnetic order, or give one to a crystal that really has none."], "caution": "The crystal's structure or ground state is in some doubt; see the notes after the results.", "values": {"anisotropy_constant_MJ_per_m3": null}, "structure": {"cell": {"a": 5.16, "c": 4.184}, "sites": [["Co", "1a", 0, 0, 0], ["Pt", "2d", "1/3", "2/3", 0.5], ["O", "6k", 0.3447, 0, 0.2519]], "relaxed_in": "r²SCAN+U (U = 2.3 eV on Co)", "starting_structure": "a calculated one from the Alexandria database"}, "ground_state": {"method": "r²SCAN+U", "program": "dft", "energy_above_hull_meV_per_atom": 99, "magnetic_order": "ferromagnetic"}, "notes_on_the_results": {"notes": ["None of the figures below is given as a value, since it is an oxide or a halide that comes out as a metal, which is often false and then spoils the anisotropy.", "Spin–orbit coupling is added to the collinear state by second variation. In r²SCAN the spin moments within atomic spheres are Co 2.82, Pt 0.20, O 0.25 μB. This calculation leaves out the U, so its moments and gap differ from the ground state's. The net spin moment gives μ₀M = 0.60 T.", "The spins come out lying in the plane at right angles to c. Along c they cost 9.60 meV per magnetic atom more, so K = −15.95 MJ/m³, to within about 0.97 from the k-points and their smearing.", "Orbital moments within atomic spheres, in second variation, with the spins along c and then along [1 −1 0], and positive where parallel to the atom's spin: Co 0.087 and 0.110; Pt 0.020 and 0.068; O 0.012 and 0.016 μB.", "The remaining notes are on the crystal's structure and ground state.", "The crystal comes out as a metal with its U, which suits insulators: a U favours moments, and an order of charges or orbitals that would open a gap can be missed.", "Spin–orbit coupling takes the ground state's density of states at the Fermi level from 0.19 to 0.28 per eV per atom."]}, "run_times": {"this_property": ["r²SCAN single point with force-theorem magnetic anisotropy (9 atoms, 441 k-points, spin-polarised): 51 s on 4 vCPUs (AMD EPYC).", "r²SCAN single point with force-theorem magnetic anisotropy (9 atoms, 441 k-points, 3,528-point k-mesh for the non-self-consistent bands, spin-polarised): 52 s on 16 vCPUs (AMD EPYC).", "pymatgen, Ewald sums of magnetic dipoles: 1 s on 4 vCPUs (AMD EPYC).", "Together these used 17 vCPU-minutes."]}}